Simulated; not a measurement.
{"formula": "CrSiF6", "space_group": "P-1", "property": "lattice thermal conductivity", "of": {"temperature_K": 600}, "method": {"name": "the phonons' Boltzmann equation with three-phonon, four-phonon and isotope scattering but none by spins, and wave-like tunnelling between branches, on forces from r²SCAN+U", "program": "The DFT code, phono3py 4.13 and FourPhonon 1.3, with our own scripts for the force constants", "known_error": "In our test of r²SCAN near 300 K on 7 crystals with such strongly damped phonons, it was typically a factor of 1.4 from the measured value, and mostly too low. None of those was a metal or a magnet, or held hydrogen."}, "notes": ["The crystal is taken as perfectly ordered, and any mixing of its elements on one kind of site, as in a solid solution, would usually lower the conductivity, and greatly if their masses differ widely.", "The conductivity is a mean over directions, for the perfect lattice as it is at 0 K, whether or not that survives to this temperature.", "The force constants were fitted to the forces in 178 randomly displaced supercells, with Born charges found by perturbation theory with PBEsol+U, on the crystal as relaxed in that, with a U of 2.8 eV on Cr.", "The forces are those of the ferromagnetic state that was calculated, at 0 K. Heat that the spins carry is left out, and so is their scattering of phonons. That scattering would lower the lattice's part, above all where the spins are disordered. In our test at 300 K, MnF₂, MnO and MnTe, and NiO and Fe₂O₃ with a U, came out at 0.7 to 1.4 times their measured conductivities, but Cr₂O₃ at 3.4 times.", "The strongest bonds set the cubic forces' share, which says little of a loosely held atom.", "The carriers' medians are weighted by the heat that each mode carries, and that of the free path needn't be the product of the other two. These medians follow whichever modes still carry the heat, so more scattering can raise them.", "The carriers' speed along a direction is only its part that way, and the figures that name no direction are of the mean.", "Branches are counted from the lowest at each wavevector.", "The phonons' mesh has 1,331 wavevectors, and a listed mode's share of the heat is that of all its equivalent wavevectors together. The modes nearest Γ also stand for the longer waves that the mesh misses, so their shares, and those of the lowest frequencies, depend on the mesh. The four-phonon rates are sampled at random, so the lifetime and share of a mode that is scattered mostly that way can be far off.", "Tunnelling between branches is in the conductivity, and is left out of the shares of the heat and of the medians.", "An element's sites are numbered in the order in which the structure lists them.", "The heat capacity and the diffusivity too are the vibrations' alone.", "Wavevectors q are in the reciprocal axes of the conventional cell.", "The remaining notes are on the crystal's structure and ground state.", "In our tests on five chlorides and bromides, the gap in r²SCAN with a U was up to 1.5 eV too narrow. We have tested no fluoride, whose gap may be several eV too narrow.", "r²SCAN+U can choose the wrong magnetic order, or give one to a crystal that really has none."], "caution": "Some of these results are doubtful; see the notes after them.", "structure": {"cell": {"a": 4.834, "b": 5.013, "c": 5.143, "alpha": 63.45, "beta": 89.63, "gamma": 61.05}, "sites": [["Cr", "1a", 0, 0, 0], ["Si", "1f", 0.5, 0, 0.5], ["F", "2i", 0.1585, 0.1215, 0.2668], ["F", "2i", 0.2664, 0.1283, 0.7222], ["F", "2i", 0.4265, 0.4043, 0.2934]], "relaxed_in": "r²SCAN+U (U = 1 eV on Cr)", "starting_structure": "a calculated one from the Alexandria database"}, "values": {"conductivity_W_per_m_K": 2.1, "conductivity_by_axis_W_per_m_K": {"a": 2.1, "b": 1.9, "c": 2.9}, "principal_conductivities_W_per_m_K": [1.4, 2.1, 2.9], "isotopically_pure_conductivity_W_per_m_K": 2.1, "conductivity_in_100_nm_grains_W_per_m_K": 2.0, "conductivity_by_axis_within_one_100_nm_grain_W_per_m_K": {"a": 2.0, "b": 1.7, "c": 2.6}, "frequency_below_which_heat_is_carried_in_100_nm_grains_cm-1": {"50%": 75, "90%": 663}, "percent_of_heat_by_the_lowest_three_branches_in_100_nm_grains": 63, "lattice_thermal_diffusivity_mm2_per_s": 0.65, "isochoric_heat_capacity_MJ_per_m3_K": 3.25, "heat_carriers": {"median_free_path_nm": 3.7, "median_speed_km_per_s": 3.0, "median_lifetime_ps": 1.2, "percent_of_heat_capacity_that_carries_half_the_heat": 1.9}, "heat_carriers_along_the_best_direction": {"median_speed_km_per_s": 2.4, "median_lifetime_ps": 1.2, "percent_of_heat_capacity_that_carries_half_the_heat": 1.1}, "heat_carriers_along_the_worst_direction": {"median_speed_km_per_s": 2.7, "median_lifetime_ps": 1.3, "percent_of_heat_capacity_that_carries_half_the_heat": 0.56}, "frequency_below_which_heat_is_carried_cm-1": {"50%": 69, "90%": 641}, "percent_of_heat_by_frequency_cm-1": {"0 to 100": 64, "100 to 200": 9, "200 to 300": 8, "300 to 400": 3, "400 to 500": 2, "500 to 600": 3, "600 to 700": 2, "700 to 800": 5, "over 800": 2}, "percent_of_heat_by_branch": {"1": 28, "2": 23, "3": 14, "4": 2, "5": 3, "6": 1, "7 to 24": 28}, "modes_that_carry_the_most_heat": [{"branch": 3, "at": "q = (0, 0, 1/11)", "equivalent_wavevectors": 2, "frequency_cm-1": 36, "speed_km_per_s": 5.5, "lifetime_ps": 9.8, "percent_of_heat": 2.1}, {"branch": 1, "at": "q = (1/11, 0, 0)", "equivalent_wavevectors": 2, "frequency_cm-1": 23, "speed_km_per_s": 5.2, "lifetime_ps": 7.6, "percent_of_heat": 1.6}, {"branch": 1, "at": "q = (0, 1/11, 0)", "equivalent_wavevectors": 2, "frequency_cm-1": 13, "speed_km_per_s": 2.6, "lifetime_ps": 28, "percent_of_heat": 1.3}, {"branch": 3, "at": "q = (0, 1/11, 1/11)", "equivalent_wavevectors": 2, "frequency_cm-1": 34, "speed_km_per_s": 6.0, "lifetime_ps": 4.4, "percent_of_heat": 1.2}, {"branch": 2, "at": "q = (0, 1/11, 0)", "equivalent_wavevectors": 2, "frequency_cm-1": 15, "speed_km_per_s": 3.1, "lifetime_ps": 16, "percent_of_heat": 1.1}, {"branch": 2, "at": "q = (1/11, 1/11, 0)", "equivalent_wavevectors": 2, "frequency_cm-1": 29, "speed_km_per_s": 5.0, "lifetime_ps": 5.6, "percent_of_heat": 1.0}, {"branch": 2, "at": "q = (0, 1/11, 1/11)", "equivalent_wavevectors": 2, "frequency_cm-1": 27, "speed_km_per_s": 5.3, "lifetime_ps": 4.2, "percent_of_heat": 0.9}, {"branch": 3, "at": "q = (1/11, 1/11, 0)", "equivalent_wavevectors": 2, "frequency_cm-1": 32, "speed_km_per_s": 5.3, "lifetime_ps": 4.1, "percent_of_heat": 0.8}], "heat_capacity_weighted_anharmonic_linewidth_percent_of_frequency": 6.7, "that_linewidth_without_four_phonon_scattering_percent": 3.9, "cubic_forces_at_classical_thermal_displacements_percent_of_harmonic": 21, "four_phonon_percent_of_heat_carrying_phonons_scattering": 36, "tunnelling_percent_of_conductivity": 23}, "ground_state": {"method": "r²SCAN+U", "program": "dft", "energy_above_hull_meV_per_atom": 0, "magnetic_order": "ferromagnetic", "kind_of_order_is_decided_in_this_method": false}, "notes_on_the_results": {"notes": ["The direction of the lowest principal value lies 6° from the normal to a and c.", "The conductivity would be 58% higher without four-phonon scattering, and unchanged in the relaxation-time approximation.", "Our own correction for the longest sound waves, which phono3py's mesh samples poorly, gives 7% of the conductivity.", "The grains' walls are taken to scatter every phonon. The conductivity in grains includes 0.50 W/(m K) of tunnelling, which was calculated again with the walls' scattering added to the modes' widths. The values by axis within one grain include tunnelling.", "Tunnelling isn't calculated again for the mean values without four-phonon scattering and with one isotope of each element, but is held at 0.50 W/(m K).", "By the fitted force constants, the lowest optical mode at Γ is 102 cm⁻¹, with 100% of its kinetic energy on F (48% on F1 and 26% on F2); and the lowest mode of the waves that double the cell, at q = (0, 1/2, 0), is 46 cm⁻¹, moving the atoms mostly along a, with 56% of its kinetic energy on F (20% on F1 and 20% on F2), 29% on Cr and 15% on Si. A mode can be low because its atoms are heavy, so these shares needn't show which atom is held most loosely.", "At 600 K its phonons are strongly damped. Heat then also shifts their frequencies, which is left out, and can change the value by a third or more.", "A separate calculation of its harmonic spectrum, by frozen waves, found no imaginary mode at its own wavevectors.", "The remaining notes are on the crystal's structure and ground state.", "The lowest calculated mixture of competing phases rests on the fitted energy of Cr, with which that metal's compounds are usually off by 0.1 eV for each of its atoms, and seldom by over 0.3. Alloys and other metal-rich compounds of Cr are left out in r²SCAN+U, and one of them might lower the mixture.", "The magnetic order is undecided, since the lowest states are too close to rank with confidence.", "The gap depends on the order: in r²SCAN+U and on the same k-points, another state, with opposed spins and no net moment, has a gap that is 0.07 eV wider."]}, "run_times": {"this_property": ["Drawing of randomly displaced supercells: 1 s on 4 vCPUs (AMD EPYC).", "r²SCAN+U single point, 116 runs (spin-polarised): from 8 s (40 atoms, 2×2×2 k-mesh) to 20 s (40 atoms, 12 k-points) on 16 vCPUs (AMD EPYC), summing to 27 min.", "r²SCAN+U single point, 66 runs (spin-polarised): from 12 s (24 atoms, 9 k-points) to 32 s (40 atoms, 6 k-points) on 4 vCPUs (AMD EPYC), summing to 23 min.", "PBEsol+U single point, 4 runs (8 atoms, spin-polarised): from 6 s (48 k-points, light settings) to 8 s (120 k-points) on 4 vCPUs (AMD EPYC), summing to 27 s.", "PBEsol+U single point (8 atoms, 432 k-points, spin-polarised): 10 s on 16 vCPUs (AMD EPYC).", "PBEsol+U search for the lowest filling of the orbitals, 2 runs (8 atoms, 3×3×3 k-mesh, spin-polarised, light settings): 3 to 4 s each on 4 vCPUs (AMD EPYC).", "PBEsol+U relaxation (8 atoms, 120 k-points, spin-polarised, 8 steps): 11 s on 16 vCPUs (AMD EPYC).", "PBEsol+U single point with band energies, 2 runs (8 atoms, 432 k-points, spin-polarised): 10 s (bands at 23 k-points) and 15 s (bands at 324 k-points) on 16 vCPUs (AMD EPYC).", "PBEsol+U DFPT permittivity and Born charges with their ground state (8 atoms, 180 k-points, further k-points of its own for the field's response, spin-polarised): 20 s on 16 vCPUs (AMD EPYC).", "phono3py and FourPhonon, phonon Boltzmann transport with three-phonon scattering and randomly sampled four-phonon processes, after a fit of force constants to given forces (8 atoms, 1,331 three-phonon q-points): 11 min on 16 vCPUs (AMD EPYC).", "Together these used 12 vCPU-hours."]}}